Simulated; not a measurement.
{"formula": "Y2NiN2", "space_group": "I4/mmm", "property": "Bader charges", "method": {"name": "r²SCAN, with Bader's analysis of the density", "program": "our DFT code", "known_error": "In our tests on over 100 crystals, our DFT code's and VASP's mean charges of an element differed by 0.01 e in the median, and by about 0.3 e at most, in perchlorates, where our DFT code's match a calculation with all the electrons."}, "notes": ["A Bader charge is not an oxidation state: in a salt it's usually smaller, and in an alloy it also counts how the atoms share the space.", "Our own script averages the atoms' charges, and gives any maximum of the density on a bond between two like atoms of a non-metal or metalloid to those atoms.", "Electrons between the atoms, as in an electride, count as an atom's unless the density has a maximum there."], "caution": "The crystal's structure or ground state is in some doubt; see the notes after the results.", "structure": {"cell": {"a": 3.448, "c": 12.002}, "sites": [["Y", "4e", 0, 0, 0.3491], ["Ni", "2a", 0, 0, 0], ["N", "4e", 0, 0, 0.1569]], "relaxed_in": "r²SCAN", "starting_structure": "a calculated one from the Alexandria database"}, "values": {"mean_charges_e": {"Y": 1.9, "Ni": -0.21, "N": -1.79}, "mean_basin_volumes_Å3": {"Y": 13.3, "Ni": 17.3, "N": 13.7}}, "ground_state": {"method": "r²SCAN", "program": "our DFT code", "energy_above_hull_meV_per_atom": 92, "magnetic_order": "none"}, "notes_on_the_results": {"notes": ["The remaining notes are on the crystal's structure and ground state.", "The ground state's bands, in r²SCAN, touch or overlap only slightly, and that functional can close a real gap."]}, "run_times": {"this_property": ["Our DFT code, r²SCAN single point with Bader charges (5 atoms, 1,200 k-points): 10 s on 4 vCPUs (Intel Xeon)."]}}